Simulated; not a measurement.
{"formula": "Ba3VO6", "space_group": "Cmc2_1", "property": "relaxed structure and formation energy", "method": {"name": "r²SCAN", "program": "dft", "known_error": "On oxides and halides in our tests, it missed measured formation enthalpies by 0.07 eV per atom and volumes by 1% on average. Its competing phases and elements may have used any of our builds. Put on one zero, their energies agreed within 0.13 meV per atom in nine of ten, but about one magnetic run in fifty ended in another state."}, "notes": ["A learned potential took the relaxation's first steps, and DFT finished it. No distortion of lower symmetry was looked for, except any that an order of spins or orbitals brings, so the crystal may be unstable against one.", "The hull is built from a list of measured and predicted phases of these elements, in the same method. Most of those were relaxed by a learned potential and then loosely by DFT, which in a few left the potential's cell as it was.", "In our tests the cohesive energies of 22 transition metals missed by 0.4 eV per atom on average, and a compound carries its elements' errors in proportion.", "A label such as Ba1 counts that element's sites, in the structure's order.", "The formation energy is relative to bcc Ba, bcc V and O₂ molecules.", "Our list of phases has no other structure of this formula, so none was compared.", "Where the moments lie on non-metals, the gap in r²SCAN can be far narrower than a hybrid functional's.", "r²SCAN can choose the wrong magnetic order, or give one to a crystal that really has none."], "caution": "Some of these results are doubtful; see the notes after them.", "values": {"formation_energy_eV_per_atom": -2.811, "energy_above_hull_meV_per_atom": 99, "cohesive_energy_eV_per_atom": 5.59, "band_gap_eV": 0.59, "gap_is_direct": true, "least_direct_gap_eV": 0.59, "density_g_per_cm3": 4.69, "volume_Å3_per_atom": 19.78, "magnetic_order": "ferromagnetic", "kind_of_order_is_decided_in_this_method": false, "net_moment_μB_per_formula_unit": 1.0, "dimensions_of_bonding": 3, "is_polar": true, "nearest_neighbours_Å": {"V–O": 1.71, "Ba–O": 2.52}, "neighbours": {"Ba1": "7 O (4 at 2.63, 2 at 2.90 and 1 at 2.92 Å)", "Ba2": "7 O at 2.52 to 3.25 Å", "V": "4 O (1 at 1.71 and 3 at 1.72 Å) [VO₄ tetrahedron, angles 107 to 113°]", "O1 and O3": "1 V at 1.72 Å and 3 Ba at 2.73 to 2.92 Å", "O2": "1 V at 1.71 Å and 4 Ba (2 at 2.94 and 2 at 3.25 Å)", "O4": "4 Ba (1 at 2.52, 1 at 2.56 and 2 at 2.63 Å)"}, "shortest_distances_of_other_pairs_Å": {"Ba–V": 3.51}, "lowest_mixture_of_other_formulas": [{"formula": "Ba3V2O8", "space_group": "R-3m", "share_of_atoms": 0.65, "formation_energy_eV_per_atom": -3.145, "structure_is_from": "the Materials Project"}, {"formula": "BaO", "space_group": "Fm-3m", "share_of_atoms": 0.2, "formation_energy_eV_per_atom": -2.759, "structure_is_from": "the Materials Project"}, {"formula": "BaO2", "space_group": "I4/mmm", "share_of_atoms": 0.15, "formation_energy_eV_per_atom": -2.087, "structure_is_from": "the Materials Project"}], "energy_above_that_mixture_meV_per_atom": 99}, "structure": {"cell": {"a": 10.477, "b": 13.16, "c": 5.738}, "sites": [["Ba", "4a", 0, 0.107, 0], ["Ba", "8b", 0.1944, 0.3898, 0.0291], ["V", "4a", 0, 0.3044, 0.5707], ["O", "4a", 0, 0.295, 0.2711], ["O", "4a", 0, 0.4274, 0.6685], ["O", "8b", 0.1314, 0.2468, 0.6913], ["O", "8b", 0.1617, 0.0075, 0.267]], "relaxed_in": "r²SCAN", "before_relaxation": {"source": "a calculated one from the Alexandria database", "space_group": "Cmc2_1", "cell": {"a": 10.593, "b": 13.366, "c": 5.847}, "sites": [["Ba", "4a", 0, 0.1058, 0], ["Ba", "8b", 0.1955, 0.3893, 0.0299], ["V", "4a", 0, 0.3044, 0.5742], ["O", "4a", 0, 0.2964, 0.2741], ["O", "4a", 0, 0.427, 0.6767], ["O", "8b", 0.1325, 0.2462, 0.6944], ["O", "8b", 0.1612, 0.008, 0.2669]]}}, "notes_on_the_results": {"notes": ["Through its 7 O, Ba1 shares edges with 8 Ba and 1 V, and corners with 2 Ba and 1 V. Through its 7 O, Ba2 shares a face with 1 Ba, edges with 5 Ba and 1 V, and corners with 5 Ba and 3 V. Through its 4 O, V shares edges with 3 Ba, and corners with 7 Ba.", "The magnetic order is undecided, since the lowest states are too close to rank with confidence.", "A distortion to a lower symmetry strains the crystal by up to 0.4% and shifts atoms by up to 0.10 Å, which is averaged out in the structure that is given.", "The band gap is direct, at the zone-boundary point k = (0, 0, 0.5). Both edges of the gap belong to the minority spin. Here k is in the reciprocal axes of the conventional cell."]}, "run_times": {"relaxation_and_ground_state": ["The learned potential PET-OMat, first guess at the structure, which DFT may not use (20 atoms): 8 s on 4 vCPUs (Intel Xeon).", "r²SCAN single point, 24 runs (spin-polarised): from 13 s (20 atoms, 32 k-points) to 3.7 min (40 atoms, 128 k-points) on 16 vCPUs (AMD EPYC), summing to 22 min.", "r²SCAN single point, 2 runs (20 atoms): 25 s (80 k-points, light settings) and 1.9 min (256 k-points, spin-polarised) on 4 vCPUs.", "r²SCAN single point (20 atoms, 224 k-points, spin-polarised): 4 s on one H100 GPU.", "r²SCAN relaxation, 4 runs (spin-polarised): from 57 s (20 atoms, 120 k-points, 6 steps) to 2.9 min (40 atoms, 64 k-points, 5 steps) on 16 vCPUs, summing to 8.0 min.", "r²SCAN single point, 5 runs (spin-polarised, light settings): from 41 s to 54 s (both of those: 40 atoms, 40 k-points) on 16 vCPUs (AMD EPYC), summing to 4.0 min.", "r²SCAN single point with band energies, 3 runs (20 atoms, 120 k-points, spin-polarised): from 51 s (bands at 15 k-points) to 1.7 min (bands at 192 k-points) on 16 vCPUs (AMD EPYC), summing to 3.4 min.", "Together these used 10 vCPU-hours and 4 s of an H100."]}}